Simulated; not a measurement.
{"formula": "La3Ni2Zn9", "space_group": "Immm", "property": "plasma frequency and Fermi velocity", "method": {"name": "r²SCAN", "program": "The DFT code and BoltzTraP2 26.3.1", "known_error": "In our tests on 28 metals, its plasma frequencies missed the measured ones by 13% in the median and were mostly too high, most of all in the magnets Fe and FeSn, at 1.7 and 2.6 times the measured."}, "notes": ["BoltzTraP2 interpolated the bands from 903 irreducible k-points. The sums over the Fermi surface are at 300 K, without spin–orbit coupling. The plasma frequency is Drude's, unscreened. All electrons are taken to have one mean free path λ, which isn't calculated. Correlations that make electrons heavier are left out."], "values": {"plasma_frequency_eV": 3.35, "rms_fermi_velocity_1e5_m_per_s": 3.82, "resistivity_times_mean_free_path_1e-16_ohm_m2": 18.3, "lowest_plasma_frequency_eV": 2.78, "highest_plasma_frequency_eV": 3.99, "resistivity_times_mean_free_path_along_best_axis_1e-16_ohm_m2": 13.9, "resistivity_times_mean_free_path_along_worst_axis_1e-16_ohm_m2": 26.2}, "structure": {"cell": {"a": 4.34, "b": 9.231, "c": 12.886}, "sites": [["La", "2a", 0, 0, 0], ["La", "4i", 0, 0, 0.3078], ["Ni", "4h", 0, 0.2053, 0.5], ["Zn", "2d", 0.5, 0, 0.5], ["Zn", "8l", 0, 0.2848, 0.1181], ["Zn", "8l", 0, 0.3515, 0.338]], "relaxed_in": "r²SCAN", "starting_structure": "a calculated one from the Alexandria database"}, "ground_state": {"method": "r²SCAN", "program": "dft", "energy_above_hull_meV_per_atom": 61, "magnetic_order": "none"}, "notes_on_the_results": {"notes": ["The plasma frequency is 3.99 eV along a, 3.15 along c and 2.78 along b, with a root mean square of 3.35. On their own k-mesh, these sums have 0.54 states per eV and atom at the Fermi level.", "The resistivity times λ is 13.9 × 10⁻¹⁶ Ω m² along a, 18.7 along c and 26.2 along b, with a harmonic mean of 18.3."]}, "run_times": {"this_property": ["r²SCAN single point with band energies, 7 runs (14 atoms, 189 k-points): from 16 s (bands at 144 k-points) to 76 s (bands at 903 k-points) on 16 vCPUs (Intel Xeon), summing to 5.5 min.", "BoltzTraP2, band interpolation and Boltzmann transport, 4 runs (14 atoms, 8 bands): from 3 s (54 irreducible k-points) to 6 s (903 irreducible k-points) on 4 vCPUs (AMD EPYC), summing to 16 s.", "Together these used 90 vCPU-minutes."]}}